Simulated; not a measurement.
{"formula": "Co6Ge2P", "space_group": "P-62m", "property": "plasma frequency and Fermi velocity", "method": {"name": "r²SCAN", "program": "The DFT code and BoltzTraP2 26.3.1", "known_error": "In our tests on 28 metals, its plasma frequencies missed the measured ones by 13% in the median and were mostly too high, most of all in the magnets Fe and FeSn, at 1.7 and 2.6 times the measured."}, "notes": ["BoltzTraP2 interpolated the bands from 325 irreducible k-points. The sums over the Fermi surface are at 300 K, without spin–orbit coupling. The plasma frequency is Drude's, unscreened. All electrons are taken to have one mean free path λ, which isn't calculated. Correlations that make electrons heavier are left out.", "These are the figures of the magnetic order that is given, and can change much with that order.", "The remaining notes are on the crystal's structure and ground state.", "r²SCAN puts the magnetic metals Cr, Fe and Co too low in energy beside many of their compounds, so one that has been made can seem unstable, most of all where that element is among its competing phases.", "r²SCAN can give a metal moments that are too large, or that the real one lacks, and can choose the wrong order."], "caution": "The crystal's structure or ground state is in some doubt; see the notes after the results.", "values": {"plasma_frequency_eV": 2.35, "rms_fermi_velocity_1e5_m_per_s": 2.84, "resistivity_times_mean_free_path_1e-16_ohm_m2": 32.0, "lowest_plasma_frequency_eV": 1.78, "highest_plasma_frequency_eV": 2.59, "resistivity_times_mean_free_path_along_best_axis_1e-16_ohm_m2": 26.2, "resistivity_times_mean_free_path_along_worst_axis_1e-16_ohm_m2": 56.7, "spin_polarisation_of_current_percent": 65}, "structure": {"cell": {"a": 5.932, "c": 3.383}, "sites": [["Co", "3f", 0.2434, 0, 0], ["Co", "3g", 0.6085, 0, 0.5], ["Ge", "2c", "1/3", "2/3", 0], ["P", "1b", 0, 0, 0.5]], "relaxed_in": "r²SCAN", "starting_structure": "a guess, made by putting other elements into another crystal's structure, and relaxing or resizing it with learned potentials"}, "ground_state": {"method": "r²SCAN", "program": "dft", "energy_above_hull_meV_per_atom": 81, "magnetic_order": "ferromagnetic"}, "notes_on_the_results": {"notes": ["The plasma frequency is 2.59 eV in the ab plane and 1.78 along c, with a root mean square of 2.35.", "The resistivity times λ is 26.2 × 10⁻¹⁶ Ω m² in the ab plane and 56.7 along c, with a harmonic mean of 32.0.", "The mean plasma frequency is 2.14 eV for the majority spin and 0.98 eV for the minority spin, which add in squares. In these sums the two spins have 0.07 and 0.23 states per eV and atom, with root-mean-square velocities of 5.21 and 1.37 × 10⁵ m/s. With one relaxation time, the current's spin polarisation is 65%, in favour of the majority spin.", "The remaining notes are on the crystal's structure and ground state.", "A distortion to a lower symmetry strains the crystal by up to 0.5% and shifts atoms by up to 0.03 Å, which is averaged out in the structure that is given."]}, "run_times": {"this_property": ["r²SCAN single point with band energies, 3 runs (9 atoms, 960 k-points, spin-polarised): from 25 s (bands at 129 k-points) to 52 s (bands at 320 k-points) on 16 vCPUs (AMD EPYC), summing to 1.9 min.", "BoltzTraP2, band interpolation and Boltzmann transport, 2 runs (9 atoms, 11 bands): 9 s (129 irreducible k-points) and 10 s (325 irreducible k-points) on 4 vCPUs (AMD EPYC).", "Together these used 32 vCPU-minutes."]}}